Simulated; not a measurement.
{"formula": "Rb2PtP2", "space_group": "Cmcm", "property": "effective masses", "method": {"name": "r²SCAN+rVV10 without spin–orbit coupling or phonons, as the bare bands' conductivity masses, averaged over each edge's carriers at 300 K", "program": "The DFT code and BoltzTraP2 26.3.1"}, "notes": ["A carrier's mass is the harmonic mean over directions.", "The distance to the next band is the least at one k-point, among the states within 0.1 eV of the edge.", "Values are capped at 50 mₑ. A heavier mass is only rough, and the interpolation's noise can make it far too light.", "Coordinates of k are in the reciprocal axes of the conventional cell."], "caution": "Some of these results are doubtful; see the notes after them.", "values": {"electron_mass_mₑ": 0.97, "electron_masses_by_direction_mₑ": {"along a": 0.53, "along c": 1.5, "along b": 1.9}, "electron_density_of_states_mass_mₑ": 2.5, "effective_density_of_conduction_states_at_300_K_per_cm3": 1e+20, "conduction_bottom_at": "near k = (0.56, 0, 0.28)", "distance_to_the_next_conduction_band_eV": 0.1, "hole_mass_mₑ": 0.53, "hole_masses_by_direction_mₑ": {"along c": 0.18, "along a": "over 50", "along b": "over 50"}, "hole_density_of_states_mass_mₑ": 4.3, "effective_density_of_valence_states_at_300_K_per_cm3": 2.2e+20, "valence_top_at": "Γ", "distance_to_the_next_valence_band_eV": 0.91}, "structure": {"cell": {"a": 6.459, "b": 14.325, "c": 6.082}, "sites": [["Rb", "4c", 0, 0.2105, 0.25], ["Rb", "4c", 0, 0.5814, 0.25], ["Pt", "4a", 0, 0, 0], ["P", "8g", 0.169, 0.8948, 0.25]], "relaxed_in": "r²SCAN+rVV10", "starting_structure": "a calculated one from the Materials Project"}, "ground_state": {"method": "r²SCAN+rVV10", "program": "dft", "energy_above_hull_meV_per_atom": 0, "magnetic_order": "none"}, "notes_on_the_results": {"notes": ["Holes, whose edge lies at Γ: 0.18 mₑ along c, 95 along a and 570 along b, with a harmonic mean of 0.53. Their density-of-states mass, with all bands and valleys, is 4.27 mₑ. At the edge's own wavevector, the next band lies 1.06 eV lower. Among the states within 0.1 eV of the edge, that vertical distance falls to about 0.91 eV.", "The gap of these bands, 0.78 eV, is well under HSE06's with spin–orbit coupling, 1.41, so a light band's mass is probably too light.", "The remaining notes are on the crystal's structure and ground state.", "At its size, the gap in r²SCAN+rVV10 is typically 20 to 40% too narrow, by our tests, and can be under half the real one."], "on_the_method": {"known_error": "These bands' gap is far from HSE06's, which our tests don't cover, and a light band's mass can then be off by a factor of two or more."}}, "run_times": {"this_property": ["r²SCAN+rVV10 single point with band energies, 6 runs (10 atoms, 96 k-points): from 7 s (bands at 42 k-points) to 14 s (bands at 320 k-points) on 16 vCPUs (AMD EPYC), summing to 68 s.", "r²SCAN+rVV10 single point with band energies (10 atoms, 96 k-points, bands at 1 k-point): 10 s on 4 vCPUs (Intel Xeon).", "BoltzTraP2, band interpolation and Boltzmann transport (10 atoms, 4 bands, 741 irreducible k-points): 19 s on 4 vCPUs (AMD EPYC).", "Together these used 20 vCPU-minutes."]}}